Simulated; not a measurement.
{"formula": "Ti5Te", "space_group": "P-62m", "property": "optical response and colour of a metal", "method": {"name": "r²SCAN", "program": "dft", "known_error": "In our tests on 21 metals, its reflectance near 633 nm missed the measured one by 4 percentage points in the median, but by 19 to 28 in copper, TiN and AuAl₂, and in an earlier test by 38 in VN."}, "notes": ["The spectrum is that of independent particles, without local fields or spin–orbit coupling. The free electrons' damping isn't calculated, but taken as 0.1 eV. The transitions between bands are smeared by 0.1 eV, and their lifetimes, which would smooth peaks and dips, are left out.", "A reflectance is a flat surface's at normal incidence, and the colour is that of its mirror reflection in daylight. They and ε are means over polarisations. The film is free-standing and has that mean ε, and the sunlight is AM1.5G. The sphere is far smaller than the wavelength, and a value for a range is a mean over photon energy. The dip is the lowest clear local minimum from 390 to 750 nm, and its place is only rough.", "These are the figures of the magnetic order that is given, and can change much with that order. The plasma energy and colour can be far off if the moments are false.", "The lowest plasmon is taken as the first energy at which ε₁ rises through zero with an ε₂ under 2, or under 5 if that zero is sharp. The strongest peak of energy loss can lie far higher. Over 8 eV ε₁ often grazes zero, so the plasmon can be many eV wide, and another zero could have counted. Its energy hasn't been tested against measurement."], "caution": "The crystal's structure or ground state is in some doubt; see the notes after the results.", "structure": {"cell": {"a": 5.057, "c": 4.768}, "sites": [["Ti", "2c", "1/3", "2/3", 0], ["Ti", "3g", 0.3212, 0, 0.5], ["Te", "1a", 0, 0, 0]], "relaxed_in": "r²SCAN", "starting_structure": "a calculated one from the Open Quantum Materials Database"}, "values": {"unscreened_plasma_energy_of_free_electrons_eV": 2.86, "least_unscreened_plasma_energy_over_polarisations_eV": 2.67, "polarisation_of_plasmon_and_onset": "along c", "lowest_plasmon_eV": 18.26, "interband_onset_eV": null, "reflectance_percent": {"450 nm": 57, "550 nm": 56, "633 nm": 62, "650 nm": 62}, "permittivity_at_633_nm": {"ε1": -0.92, "ε2": 34}, "dip_in_reflectance": {"wavelength_nm": 530, "reflectance_percent": 55}, "interband_ε2": {"0.5 eV": 53, "0.75 eV": 53, "1 eV": 46, "1.25 eV": 32, "1.5 eV": 25, "2 eV": 32, "3 eV": 19, "5 eV": 6.2}, "plasmonic_quality_−ε1/ε2_at_633_nm": 0.03, "colour_CIELAB": {"L*": 81, "a*": 4, "b*": 1, "C*": 4}, "sunlight_absorbed_by_an_opaque_piece_percent": 41, "daylight_through_a_10_nm_film_percent": 18, "width_of_hyperbolic_range_eV": 0.0, "absorption_of_a_small_sphere_in_water_um2_per_um3": {"400 to 700 nm": 11, "700 to 1350 nm": 4.1}, "mean_interband_ε2_from_800_to_2500_nm": 42}, "ground_state": {"method": "r²SCAN", "program": "dft", "energy_above_hull_meV_per_atom": 151, "magnetic_order": "ferrimagnetic", "kind_of_order_is_decided_in_this_method": false}, "notes_on_the_results": {"notes": ["The free electrons' plasma energy is 2.86 eV (2.7 across c and 3.2 along c). The plasmon is given for light polarised along c, where the crystal conducts best. That polarisation's ε₁ first rises through zero at 0.38 eV, but with an ε₂ of 75 that is too damped to count as a plasmon. The lowest zero that is sharp, or has little loss, is the plasmon at 18.26 eV. By axis, the lowest plasmons are: 7.32 eV (a zero at 0.42 eV is too damped) across c and none under 8 eV (a zero at 0.38 eV is too damped) along c.", "Up to 8 eV, the mean ε₂ of the transitions between bands has local peaks of 36 at 1.9 eV and 7.2 at 5.9 eV. For light polarised along c, the ε₂ of the transitions between bands is already over 1 at 0.3 eV, the lowest energy that is looked at, so no onset is given. A clear window, in which it stays under 1 just above the plasmon, is looked for only where the plasmon lies under 5 eV.", "At 633 nm, by axis, ε is −1.5 + 35i across c and 0.25 + 31i along c. Depending on the polarisation, it reflects 63% across c and 61% along c, a contrast of 3 points by the unrounded values.", "The absorption of a small sphere of it in water has no strong, clear peak between 0.5 and 5 eV, but rises to 83 μm² per μm³ by 5 eV. The sphere's plasmon needs ε₁ near −3.5 and a small ε₂.", "From 2.24 eV to 2.66 eV, ε₁ is negative for one polarisation and positive for another, and that is the widest of several such stretches. But to count as hyperbolic it has to be larger in size than ε₂ in both, and no such range is 0.05 eV wide. Within that stretch it comes nearest at 2.47 eV, where ε is −2.8 + 22i across c and 2.8 + 22i along c.", "The remaining notes are on the crystal's structure and ground state.", "The magnetic order is undecided, since the lowest states are too close to rank with confidence. DFT often gives a metal weak moments that the real one lacks, so this one's may not be real."]}, "run_times": {"this_property": ["r²SCAN single point with independent-particle optics (6 atoms, 1,100 k-points, 97 bands, k·p interpolation between the k-points, spin-polarised): 1.9 min on 4 vCPUs (AMD EPYC)."]}}